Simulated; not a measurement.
{"formula": "AgCu2PS4", "space_group": "Pmn2_1", "property": "effective masses", "method": {"name": "r²SCAN without spin–orbit coupling or phonons, as the bare bands' conductivity masses, averaged over each edge's carriers at 300 K", "program": "The DFT code and BoltzTraP2 26.3.1", "known_error": "In our tests against HSE06 with spin–orbit coupling, r²SCAN's mean masses were 8% off for the electrons of 12 semiconductors and 13% off for the holes of nine, which were mostly too light."}, "notes": ["A carrier's mass is the harmonic mean over directions.", "The distance to the next band is the least at one k-point, among the states within 0.1 eV of the edge.", "Coordinates of k are in the reciprocal axes of the conventional cell.", "The remaining notes are on the crystal's structure and ground state.", "r²SCAN puts Cu's and Ag's filled d levels too high, so such a compound's gap is typically 0.6 to 1.1 eV too narrow, and can close."], "structure": {"cell": {"a": 7.633, "b": 6.267, "c": 6.176}, "sites": [["Ag", "2a", 0, 0.1486, 0], ["Cu", "4b", 0.2486, 0.3187, 0.5009], ["P", "2a", 0, 0.8129, 0.5085], ["S", "2a", 0, 0.1343, 0.5937], ["S", "2a", 0, 0.779, 0.174], ["S", "4b", 0.2204, 0.6622, 0.6333]], "relaxed_in": "r²SCAN", "starting_structure": "a calculated one from the Materials Project"}, "values": {"electron_mass_mₑ": 0.29, "electron_masses_by_direction_mₑ": {"along a": 0.27, "along c": 0.29, "along b": 0.31}, "electron_density_of_states_mass_mₑ": 0.27, "effective_density_of_conduction_states_at_300_K_per_cm3": 3.5e+18, "conduction_bottom_at": "Γ", "distance_to_the_next_conduction_band_eV": 0.38, "hole_mass_mₑ": 0.83, "hole_masses_by_direction_mₑ": {"along a": 0.62, "along b": 0.74, "along c": 1.5}, "hole_density_of_states_mass_mₑ": 0.84, "effective_density_of_valence_states_at_300_K_per_cm3": 1.9e+19, "valence_top_at": "zone-boundary point k = (0, 0.5, 0)", "distance_to_the_next_valence_band_eV": 0.25}, "ground_state": {"method": "r²SCAN", "program": "dft", "energy_above_hull_meV_per_atom": 0, "magnetic_order": "none"}, "run_times": {"this_property": ["r²SCAN single point with band energies, 6 runs (16 atoms, 36 k-points): from 19 s (bands at 67 k-points) to 86 s (bands at 320 k-points) on 16 vCPUs, summing to 5.2 min.", "BoltzTraP2, band interpolation and Boltzmann transport (16 atoms, 6 bands, 478 irreducible k-points): 13 s on 4 vCPUs (AMD EPYC).", "Together these used 84 vCPU-minutes."]}}